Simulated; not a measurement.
{"formula": "Tl2FeRhO6", "space_group": "R3", "property": "plasma frequency and Fermi velocity", "method": {"name": "r²SCAN+U (U = 2.5 eV on Fe)", "program": "The DFT code and BoltzTraP2 26.3.1", "known_error": "In our tests on 28 metals, its plasma frequencies missed the measured ones by 13% in the median and were mostly too high, most of all in the magnets Fe and FeSn, at 1.7 and 2.6 times the measured."}, "notes": ["BoltzTraP2 interpolated the bands from 1225 irreducible k-points. The sums over the Fermi surface are at 300 K, without spin–orbit coupling. The plasma frequency is Drude's, unscreened. All electrons are taken to have one mean free path λ, which isn't calculated. Correlations that make electrons heavier are left out.", "These figures depend on the U, and this method can leave a real Mott insulator metallic.", "These are the figures of the magnetic order that is given, and can change much with that order.", "The remaining notes are on the crystal's structure and ground state.", "r²SCAN+U can choose the wrong magnetic order, or give one to a crystal that really has none."], "caution": "Some of these results are doubtful; see the notes after them.", "values": {"plasma_frequency_eV": 0.33, "rms_fermi_velocity_1e5_m_per_s": 1.61, "resistivity_times_mean_free_path_1e-16_ohm_m2": 932, "lowest_plasma_frequency_eV": 0.32, "highest_plasma_frequency_eV": 0.35, "resistivity_times_mean_free_path_along_best_axis_1e-16_ohm_m2": 874, "resistivity_times_mean_free_path_along_worst_axis_1e-16_ohm_m2": 964}, "structure": {"cell": {"a": 5.485, "c": 13.512}, "sites": [["Tl", "3a", 0, 0, 0], ["Tl", "3a", 0, 0, 0.4935], ["Fe", "3a", 0, 0, 0.2331], ["Rh", "3a", 0, 0, 0.7282], ["O", "9b", 0.0652, 0.3439, 0.8058], ["O", "9b", 0.0656, 0.7212, 0.3062]], "relaxed_in": "r²SCAN+U (U = 2.5 eV on Fe)", "starting_structure": "a calculated one from the Alexandria database"}, "ground_state": {"method": "r²SCAN+U", "program": "dft", "energy_above_hull_meV_per_atom": 62, "magnetic_order": "antiferromagnetic"}, "notes_on_the_results": {"notes": ["The plasma frequency is 0.32 eV in the ab plane and 0.35 along c, with a root mean square of 0.33. On their own k-mesh, these sums have 0.018 states per eV and atom at the Fermi level.", "The resistivity times λ is 964 × 10⁻¹⁶ Ω m² in the ab plane and 874 along c, with a harmonic mean of 932.", "In this method it has few carriers, whose number rests on a slight overlap of the bands, so these figures are only rough.", "The remaining notes are on the crystal's structure and ground state.", "The crystal comes out as a metal with its U, which suits insulators: a U favours moments, and an order of charges or orbitals that would open a gap can be missed."]}, "run_times": {"this_property": ["r²SCAN+U single point with band energies, 6 runs (20 atoms, 500 k-points, spin-polarised): from 2.5 min (bands at 320 k-points) to 4.8 min (bands at 436 k-points) on 16 vCPUs (Intel Xeon), summing to 19 min.", "BoltzTraP2, band interpolation and Boltzmann transport, 3 runs (20 atoms, 10 bands): from 2 s (181 irreducible k-points) to 7 s (1,225 irreducible k-points) on 4 vCPUs (AMD EPYC), summing to 12 s.", "Together these used 5.0 vCPU-hours."]}}